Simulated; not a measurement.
{"formula": "CaZrS3", "space_group": "Pnma", "property": "effective masses", "method": {"name": "r²SCAN without spin–orbit coupling or phonons, as the bare bands' conductivity masses, averaged over each edge's carriers at 300 K", "program": "The DFT code and BoltzTraP2 26.3.1", "known_error": "In our tests against HSE06 with spin–orbit coupling, r²SCAN's mean masses were 8% off for the electrons of 12 semiconductors and 13% off for the holes of nine, which were mostly too light."}, "notes": ["A carrier's mass is the harmonic mean over directions.", "The distance to the next band is the least at one k-point, among the states within 0.1 eV of the edge.", "Coordinates of k are in the reciprocal axes of the conventional cell.", "The remaining notes are on the crystal's structure and ground state.", "A crystal with this formula and space group has been made, but this one began from another, predicted structure, and needn't have the same arrangement of atoms.", "The gap in r²SCAN is typically 20 to 30% too narrow, by our tests."], "values": {"electron_mass_mₑ": 1.6, "electron_masses_by_direction_mₑ": {"along c": 1.4, "along a": 1.6, "along b": 1.9}, "electron_density_of_states_mass_mₑ": 2.4, "effective_density_of_conduction_states_at_300_K_per_cm3": 9.2e+19, "conduction_bottom_at": "near k = (0.37, 0, 0)", "distance_to_the_next_conduction_band_eV": 0.0, "hole_mass_mₑ": 0.97, "hole_masses_by_direction_mₑ": {"along c": 0.79, "along a": 0.96, "along b": 1.3}, "hole_density_of_states_mass_mₑ": 1.4, "effective_density_of_valence_states_at_300_K_per_cm3": 4.2e+19, "valence_top_at": "Γ", "distance_to_the_next_valence_band_eV": 0.0}, "structure": {"cell": {"a": 7.172, "b": 3.853, "c": 15.087}, "sites": [["Ca", "4c", 0.1246, 0.25, 0.2066], ["Zr", "4c", 0.2582, 0.25, 0.9553], ["S", "4c", 0.0147, 0.25, 0.4074], ["S", "4c", 0.1686, 0.25, 0.7924], ["S", "4c", 0.3747, 0.25, 0.556]], "relaxed_in": "r²SCAN", "starting_structure": "a calculated one from the Alexandria database"}, "ground_state": {"method": "r²SCAN", "program": "dft", "energy_above_hull_meV_per_atom": 41, "magnetic_order": "none"}, "notes_on_the_results": {"notes": ["The remaining notes are on the crystal's structure and ground state.", "Another structure of this formula, one from the Materials Project in space group Pnma too but with its atoms arranged differently, lies 13 meV per atom below the crystal."]}, "run_times": {"this_property": ["r²SCAN single point with band energies, 6 runs (20 atoms, 24 k-points): from 10 s (bands at 36 k-points) to 43 s (bands at 320 k-points) on 16 vCPUs (AMD EPYC), summing to 2.8 min.", "BoltzTraP2, band interpolation and Boltzmann transport (20 atoms, 8 bands, 627 irreducible k-points): 14 s on 4 vCPUs (AMD EPYC).", "Together these used 46 vCPU-minutes."]}}